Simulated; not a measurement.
{"formula": "Ca3Pd2Ge2", "space_group": "Pbcm", "property": "electric field gradients and quadrupole couplings", "method": {"name": "r²SCAN", "program": "our DFT code", "known_error": "In our tests on 74 crystals, 83 quadrupole couplings of various elements lay typically 10% from the measured ones, and within 25% four times in five, though small ones can be far off."}, "notes": ["The gradients are for atoms at rest. Vzz is the tensor's principal value of largest size. A coupling is the size of eQVzz/h, for the isotope's tabulated quadrupole moment Q (Stone, IAEA, INDC(NDS)-0833, 2021). A site's number counts its element's sites in the structure's order.", "The gradient at Pd is what is left of large parts that cancel. In our repeats of gradients over 0.3 × 10²¹ V/m² that passed our other checks, our DFT code's and VASP's sizes differed by over a quarter at 3 of 36 sites of Pd and 12 of 55 of Pt."], "caution": "Some of these results are doubtful; see the notes after them.", "values": {"sites": {"Ca1": {"Vzz_1e21_V_per_m2": -2.16, "asymmetry": 0.58, "Vzz_axis": "at 24° to its shortest bond (to Ge)", "isotope": "43Ca", "quadrupole_coupling_size_MHz": 2.13, "highest_NQR_line_MHz": 0.441}, "Ca2": {"Vzz_1e21_V_per_m2": 2.63, "asymmetry": 0.95, "Vzz_axis": "at 49° to its shortest bond (to Pd)", "isotope": "43Ca", "quadrupole_coupling_size_MHz": 2.6, "highest_NQR_line_MHz": 0.502}, "Pd": {"Vzz_1e21_V_per_m2": 15.4, "asymmetry": 0.42, "isotope": "105Pd", "quadrupole_coupling_size_MHz": 245, "highest_NQR_line_MHz": 71.3}, "Ge1": {"Vzz_1e21_V_per_m2": 3.92, "asymmetry": 0.84, "isotope": "73Ge", "quadrupole_coupling_size_MHz": 18.6, "highest_NQR_line_MHz": 2.91}, "Ge2": {"Vzz_1e21_V_per_m2": -3.76, "asymmetry": 0.35, "isotope": "73Ge", "quadrupole_coupling_size_MHz": 17.8, "highest_NQR_line_MHz": 2.94}}}, "structure": {"cell": {"a": 5.617, "b": 8.154, "c": 13.493}, "sites": [["Ca", "4d", 0.1474, 0.2463, 0.25], ["Ca", "8e", 0.3638, 0.6133, 0.6043], ["Pd", "8e", 0.1233, 0.5307, 0.0885], ["Ge", "4c", 0.1305, 0.25, 0], ["Ge", "4d", 0.3432, 0.5954, 0.25]], "relaxed_in": "r²SCAN", "starting_structure": "a calculated one from the Alexandria database"}, "ground_state": {"method": "r²SCAN", "program": "our DFT code", "energy_above_hull_meV_per_atom": 0, "magnetic_order": "none"}, "notes_on_the_results": {"notes": ["At Pd, Ge1 and Ge2, a coarser mesh of k-points may change the gradient by up to a quarter, or by 0.04 × 10²¹ V/m² where it is small.", "Where the asymmetry is near 1, Vzz's sign and axis say little."]}, "run_times": {"this_property": ["Our DFT code, r²SCAN single point with electric field gradients, 2 runs (28 atoms): 34 s (108 k-points) and 46 s (168 k-points) on 16 vCPUs (Intel Xeon)."]}}